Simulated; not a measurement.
{"series": "Defects on In's site in InAs, at a charge of +1, as scatterers of heat", "what_changes": "the guest", "about": "These values are gathered from the members' own records, and the series may have further members that aren't given here. A pair of members is compared in the methods that have both. The methods disagree on it if two put it in opposite orders, each by more than any stated margin, and it's otherwise too close to tell if one is within that margin. Signs are counted likewise. A percentage is null where the mean size is within the margin. Agreement between methods doesn't show that they're right.", "quantities": [{"quantity": "the thermal resistivity that 1e20 defects per cm³ add at 300 K, in m K/kW", "methods_and_checks": ["Each value is from VASP's force constants in that method, our T-matrix for one defect, and phono3py's Boltzmann equation, with our own sum over the three lowest branches. HSE06 and PBEsol take part of their force constants from r²SCAN, so the three aren't independent. Scattering by free carriers is left out, and for dopants that give them the measured added resistivity is typically four times r²SCAN's. For other impurities r²SCAN's is typically off by a factor of 1.6, either way. Both missed our pass mark of 1.5. Defects nearly always lower the conductivity, so the tally of signs says little here."], "members": [{"member": "C", "r²SCAN": 23.7, "HSE06": 21.1, "PBEsol": 26.5}, {"member": "Si", "r²SCAN": 15.3, "HSE06": 13.4, "PBEsol": 16.9}, {"member": "Ti", "r²SCAN": 19.0, "HSE06": 18.8, "PBEsol": 28.3}, {"member": "Cr", "r²SCAN": 18.1, "HSE06": 20.4, "PBEsol": 21.2}, {"member": "Ge", "r²SCAN": 10.3, "HSE06": 8.75, "PBEsol": 11.9}, {"member": "Zr", "r²SCAN": 20.6, "HSE06": 20.0, "PBEsol": 31.0}, {"member": "Nb", "r²SCAN": 22.9, "HSE06": 18.4}, {"member": "Mo", "r²SCAN": 11.4, "HSE06": 10.0, "PBEsol": 17.5}, {"member": "Sn", "r²SCAN": 3.4, "HSE06": 2.64, "PBEsol": 4.29}, {"member": "Hf", "r²SCAN": 18.3, "HSE06": 18.5, "PBEsol": 27.9}, {"member": "W", "r²SCAN": 12.7, "HSE06": 11.3, "PBEsol": 19.2}, {"member": "Pb", "r²SCAN": 16.3, "HSE06": 14.8, "PBEsol": 16.7}], "agreement": {"all methods": {"on_each_member's_sign": {"agree": 12, "disagree": 0}, "on_each_pair's_order": {"agree": 51, "disagree": 15}}, "HSE06 against r²SCAN": {"on_each_member's_sign": {"agree": 12, "disagree": 0}, "on_each_pair's_order": {"agree": 59, "disagree": 7}, "mean_difference": -1.16, "mean_absolute_difference_as_percent_of_the_mean_size": 9.8, "mean_absolute_difference_in_changes_between_members_as_percent_of_their_mean_size": 26.8}, "PBEsol against r²SCAN": {"on_each_member's_sign": {"agree": 11, "disagree": 0}, "on_each_pair's_order": {"agree": 47, "disagree": 8}, "mean_difference": 4.75, "mean_absolute_difference_as_percent_of_the_mean_size": 30.9, "mean_absolute_difference_in_changes_between_members_as_percent_of_their_mean_size": 67.4}}}, {"quantity": "the fall in the conductivity, as a mean over directions, at 300 K with 1e20 defects per cm³, in per cent", "methods_and_checks": ["Each value is from VASP's force constants in that method, our T-matrix for one defect, and phono3py's Boltzmann equation, with our own sum over the three lowest branches. HSE06 and PBEsol take part of their force constants from r²SCAN, so the three aren't independent. Scattering by free carriers is left out, and for dopants that give them the measured added resistivity is typically four times r²SCAN's. For other impurities r²SCAN's is typically off by a factor of 1.6, either way. Both missed our pass mark of 1.5. Defects nearly always lower the conductivity, so the tally of signs says little here."], "members": [{"member": "C", "r²SCAN": 37.5, "HSE06": 37.5, "PBEsol": 36.4}, {"member": "Si", "r²SCAN": 27.9, "HSE06": 27.5, "PBEsol": 26.8}, {"member": "Ti", "r²SCAN": 32.5, "HSE06": 34.8, "PBEsol": 37.9}, {"member": "Cr", "r²SCAN": 31.4, "HSE06": 36.7, "PBEsol": 31.4}, {"member": "Ge", "r²SCAN": 20.8, "HSE06": 19.9, "PBEsol": 20.5}, {"member": "Zr", "r²SCAN": 34.2, "HSE06": 36.3, "PBEsol": 40.1}, {"member": "Nb", "r²SCAN": 36.7, "HSE06": 34.3}, {"member": "Mo", "r²SCAN": 22.4, "HSE06": 22.2, "PBEsol": 27.4}, {"member": "Sn", "r²SCAN": 7.9, "HSE06": 7.0, "PBEsol": 8.5}, {"member": "Hf", "r²SCAN": 31.6, "HSE06": 34.4, "PBEsol": 37.6}, {"member": "W", "r²SCAN": 24.4, "HSE06": 24.3, "PBEsol": 29.3}, {"member": "Pb", "r²SCAN": 29.2, "HSE06": 29.7, "PBEsol": 26.5}], "agreement": {"margin": 1.0, "all methods": {"on_each_member's_sign": {"agree": 12, "disagree": 0}, "on_each_pair's_order": {"agree": 48, "disagree": 9, "too_close_to_tell": 9}}, "HSE06 against r²SCAN": {"on_each_member's_sign": {"agree": 12, "disagree": 0}, "on_each_pair's_order": {"agree": 56, "disagree": 3, "too_close_to_tell": 7}, "mean_difference": 0.675, "mean_absolute_difference_as_percent_of_the_mean_size": 5.3, "mean_absolute_difference_in_changes_between_members_as_percent_of_their_mean_size": 25.6}, "PBEsol against r²SCAN": {"on_each_member's_sign": {"agree": 11, "disagree": 0}, "on_each_pair's_order": {"agree": 45, "disagree": 5, "too_close_to_tell": 5}, "mean_difference": 2.05, "mean_absolute_difference_as_percent_of_the_mean_size": 11.0, "mean_absolute_difference_in_changes_between_members_as_percent_of_their_mean_size": 42.6}}}, {"quantity": "the guest's mean stiffness against being moved alone, as a change in per cent from that of the atom that it replaces", "methods_and_checks": ["Each value is from VASP's force constants in that method, our T-matrix for one defect, and phono3py's Boltzmann equation, with our own sum over the three lowest branches. HSE06 and PBEsol take part of their force constants from r²SCAN, so the three aren't independent. Scattering by free carriers is left out, and for dopants that give them the measured added resistivity is typically four times r²SCAN's. For other impurities r²SCAN's is typically off by a factor of 1.6, either way. Both missed our pass mark of 1.5."], "members": [{"member": "C", "r²SCAN": 13.0, "HSE06": 27.0, "PBEsol": 20.0}, {"member": "Si", "r²SCAN": 27.0, "HSE06": 31.0, "PBEsol": 28.0}, {"member": "Ti", "r²SCAN": 36.0, "HSE06": 33.0, "PBEsol": 38.0}, {"member": "Cr", "r²SCAN": 18.0, "HSE06": 0.0, "PBEsol": 35.0}, {"member": "Ge", "r²SCAN": 18.0, "HSE06": 23.0, "PBEsol": 19.0}, {"member": "Zr", "r²SCAN": 45.0, "HSE06": 41.0, "PBEsol": 46.0}, {"member": "Nb", "r²SCAN": 59.0, "HSE06": 55.0}, {"member": "Mo", "r²SCAN": 65.0, "HSE06": 56.0, "PBEsol": 80.0}, {"member": "Sn", "r²SCAN": 18.0, "HSE06": 20.0, "PBEsol": 16.0}, {"member": "Hf", "r²SCAN": 56.0, "HSE06": 52.0, "PBEsol": 57.0}, {"member": "W", "r²SCAN": 93.0, "HSE06": 86.0, "PBEsol": 110.0}, {"member": "Pb", "r²SCAN": 5.0, "HSE06": 8.0, "PBEsol": 5.0}], "agreement": {"margin": 2.0, "all methods": {"on_each_member's_sign": {"agree": 11, "disagree": 0, "too_close_to_tell": 1}, "on_each_pair's_order": {"agree": 56, "disagree": 7, "too_close_to_tell": 3}}, "HSE06 against r²SCAN": {"on_each_member's_sign": {"agree": 11, "disagree": 0, "too_close_to_tell": 1}, "on_each_pair's_order": {"agree": 57, "disagree": 4, "too_close_to_tell": 5}, "mean_difference": -1.75, "mean_absolute_difference_as_percent_of_the_mean_size": 17.0, "mean_absolute_difference_in_changes_between_members_as_percent_of_their_mean_size": 30.4}, "PBEsol against r²SCAN": {"on_each_member's_sign": {"agree": 11, "disagree": 0}, "on_each_pair's_order": {"agree": 49, "disagree": 2, "too_close_to_tell": 4}, "mean_difference": 5.45, "mean_absolute_difference_as_percent_of_the_mean_size": 16.2, "mean_absolute_difference_in_changes_between_members_as_percent_of_their_mean_size": 26.1}}}]}